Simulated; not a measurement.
{"formula": "KZnF3", "space_group": "Pm-3m", "property": "Seebeck coefficient against doping and temperature", "of": {"carriers": "electrons"}, "method": {"name": "Boltzmann equation at a constant relaxation time, on r²SCAN's bands with spin–orbit coupling", "program": "The DFT code and BoltzTraP2 26.3.1", "known_error": "In our only tests with gaps over 1 eV in r²SCAN, on three oxides and TiCoSb, whose gaps reach 2.2 eV, it fell short of all 14 measured coefficients, typically by a third."}, "notes": ["BoltzTraP2 interpolated the bands from 115 k-points that symmetry leaves distinct, and misses further points near the edges by about 2 meV.", "Each mass is that of one parabolic band with as many electrons and the same conductivity or Seebeck coefficient.", "While one sign of carrier conducts, the coefficient depends on how the relaxation time changes with energy, and not on its length. The second set of values has scattering in proportion to the density of states, which in doped crystals missed measurements by more, nearly always falling short, and sometimes had the wrong sign.", "The highest power factor is sought among the dopings of 10¹⁷ to 10²¹ per cm³ that give the coefficient the carriers' own sign, and leave the Fermi level within 0.5 eV of the gap.", "Doping only moves the Fermi level in the static crystal's bands, which is crude at 10²¹ per cm³. Phonon drag and polarons are left out, and whether the crystal can be so doped or so heated isn't calculated.", "The remaining notes are on the crystal's structure and ground state.", "The gap of a halide in r²SCAN is typically 25 to 35% too narrow, by our tests."], "caution": "Some of these results are doubtful; see the notes after them.", "values": {"net_doping_per_cm3": [1e+18, 1e+19, 1e+20, 1e+21], "seebeck_coefficient_microvolt_per_K": {"300 K": [-394, -204, -64, null], "600 K": [-484, -289, -117, null], "900 K": [-537, -340, -157, null]}, "seebeck_coefficient_with_scattering_by_density_of_states_microvolt_per_K": {"300 K": [-346, -163, -42, null], "600 K": [-437, -244, -83, null], "900 K": [-489, -294, -118, null]}, "conductivity_over_relaxation_time_1e18_per_ohm_m_s": {"300 K": [0.06, 0.6, 5.9, null], "600 K": [0.059, 0.59, 5.8, null], "900 K": [0.059, 0.58, 5.7, null]}, "fermi_level_above_the_conduction_band_bottom_eV": {"300 K": [-0.05, 0.02, 0.16, null], "600 K": [-0.16, -0.03, 0.15, null], "900 K": [-0.29, -0.1, 0.13, null]}, "conductivity_mass_in_electron_masses": {"300 K": [0.47, 0.47, 0.48, null], "600 K": [0.47, 0.48, 0.48, null], "900 K": [0.48, 0.48, 0.49, null]}, "seebeck_mass_in_electron_masses": {"300 K": [0.46, 0.46, 0.47, null], "600 K": [0.46, 0.46, 0.47, null], "900 K": [0.47, 0.47, 0.47, null]}, "highest_power_factor_over_relaxation_time_1e10_W_per_m_K2_s": {"300 K": 2.9, "600 K": 8.0, "900 K": 14}, "doping_at_that_power_factor_per_cm3": {"300 K": 3e+19, "600 K": 8e+19, "900 K": 1e+20}, "seebeck_coefficient_at_that_power_factor_microvolt_per_K": {"300 K": -130, "600 K": -131, "900 K": -132}, "gap_of_these_bands_eV": 4.63}, "structure": {"cell": {"a": 4.046}, "sites": [["K", "1a", 0, 0, 0], ["Zn", "1b", 0.5, 0.5, 0.5], ["F", "3c", 0, 0.5, 0.5]], "relaxed_in": "r²SCAN", "starting_structure": "a measured one from the Crystallography Open Database"}, "ground_state": {"method": "r²SCAN", "program": "dft", "energy_above_hull_meV_per_atom": 0, "magnetic_order": "none"}, "notes_on_the_results": {"notes": ["The bands have a gap of 4.63 eV, against a gap of 4.64 eV without spin–orbit coupling.", "Within 0.3 eV of their bottom, the conduction bands have minima at Γ (one valley).", "A null Seebeck coefficient at one doping is where the Fermi level would lie over 0.5 eV beyond the gap, which wasn't calculated."]}, "run_times": {"this_property": ["r²SCAN+SOC single point with band energies, 3 runs (5 atoms, 128 k-points): from 7 s (bands at 35 k-points) to 12 s (bands at 103 k-points) on 4 vCPUs, summing to 27 s.", "BoltzTraP2, band interpolation and Boltzmann transport (5 atoms, 3 bands, 115 irreducible k-points): 7 s on 4 vCPUs (AMD EPYC).", "BoltzTraP2, band interpolation and search for valleys (5 atoms, 3 bands, 115 irreducible k-points): 5 s on 4 vCPUs (AMD EPYC).", "Together these used 2.6 vCPU-minutes."]}}